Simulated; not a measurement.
{"formula": "Y3Sc3RuBi2", "space_group": "P-62m", "property": "Bader charges", "method": {"name": "r²SCAN+rVV10, with Bader's analysis of the density", "program": "our DFT code", "known_error": "In our tests on over 100 crystals, our DFT code's and VASP's mean charges of an element differed by 0.01 e in the median, and by about 0.3 e at most, in perchlorates, where our DFT code's match a calculation with all the electrons."}, "notes": ["A Bader charge is not an oxidation state: in a salt it's usually smaller, and in an alloy it also counts how the atoms share the space.", "Our own script averages the atoms' charges, and gives any maximum of the density on a bond between two like atoms of a non-metal or metalloid to those atoms.", "Electrons between the atoms, as in an electride, count as an atom's unless the density has a maximum there.", "The values leave out spin–orbit coupling."], "caution": "The crystal's structure or ground state is in some doubt; see the notes after the results.", "values": {"mean_charges_e": {"Y": 1.46, "Sc": 1.22, "Ru": -3.86, "Bi": -2.08}, "mean_basin_volumes_Å3": {"Y": 18.6, "Sc": 14.7, "Ru": 43.6, "Bi": 42.5}}, "structure": {"cell": {"a": 7.941, "c": 4.179}, "sites": [["Y", "3f", 0.3922, 0, 0], ["Sc", "3g", 0.7767, 0, 0.5], ["Ru", "1a", 0, 0, 0], ["Bi", "2d", "1/3", "2/3", 0.5]], "relaxed_in": "r²SCAN+rVV10", "starting_structure": "a calculated one from the Open Quantum Materials Database"}, "ground_state": {"method": "r²SCAN+rVV10", "program": "our DFT code", "energy_above_hull_meV_per_atom": 0, "magnetic_order": "ferromagnetic", "kind_of_order_is_decided_in_this_method": false}, "notes_on_the_results": {"notes": ["The remaining notes are on the crystal's structure and ground state.", "The magnetic order is undecided, since no order with opposed spins was tried. DFT often gives a metal weak moments that the real one lacks, so this one's may not be real."]}, "run_times": {"this_property": ["Our DFT code, r²SCAN+rVV10 single point with Bader charges (9 atoms, 588 k-points, spin-polarised): 58 s on 16 vCPUs (AMD EPYC)."]}}